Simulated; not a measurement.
{"formula": "Pd8GeBi2", "space_group": "C2/m", "property": "electric field gradients and quadrupole couplings", "method": {"name": "r²SCAN", "program": "our DFT code", "known_error": "In our tests on 74 crystals, 83 quadrupole couplings of various elements lay typically 10% from the measured ones, and within 25% four times in five, though small ones can be far off."}, "notes": ["The gradients are for atoms at rest. Vzz is the tensor's principal value of largest size. A coupling is the size of eQVzz/h, for the isotope's tabulated quadrupole moment Q (Stone, IAEA, INDC(NDS)-0833, 2021, and for Bi arXiv:2503.19488). A site's number counts its element's sites in the structure's order. The gradients are calculated with harder PAW data than usual, which can change the gradients at elements other than Bi by about a tenth.", "Spin–orbit coupling is left out, which can move the gradients at and beside Bi. In our tests it moved some heavy elements' by next to nothing, and Bi's in Bi₂Se₃ by over half."], "caution": "Some of these results are doubtful; see the notes after them.", "structure": {"cell": {"a": 14.88, "b": 4.349, "c": 5.992, "beta": 105.01}, "sites": [["Pd", "4i", 0.0833, 0, 0.4216], ["Pd", "4i", 0.155, 0, 0.9223], ["Pd", "4i", 0.3326, 0, 0.7878], ["Pd", "4i", 0.4772, 0, 0.2222], ["Ge", "2a", 0, 0, 0], ["Bi", "4i", 0.3067, 0, 0.3255]], "relaxed_in": "r²SCAN", "starting_structure": "a calculated one from the Alexandria database"}, "values": {"sites": {"Pd1": {"Vzz_1e21_V_per_m2": 4.4, "asymmetry": 0.13, "isotope": "105Pd", "quadrupole_coupling_size_MHz": 70.2, "highest_NQR_line_MHz": 21.0}, "Pd2": {"Vzz_1e21_V_per_m2": 2.69, "asymmetry": 0.66, "isotope": "105Pd", "quadrupole_coupling_size_MHz": 42.9, "highest_NQR_line_MHz": 12.0}, "Pd3": {"Vzz_1e21_V_per_m2": 2.38, "asymmetry": 0.26, "isotope": "105Pd", "quadrupole_coupling_size_MHz": 38.0, "highest_NQR_line_MHz": 11.2}, "Pd4": {"Vzz_1e21_V_per_m2": 3.1, "asymmetry": 0.7, "isotope": "105Pd", "quadrupole_coupling_size_MHz": 49.4, "highest_NQR_line_MHz": 13.7}, "Ge": {"Vzz_1e21_V_per_m2": -4.68, "asymmetry": 0.8, "isotope": "73Ge", "quadrupole_coupling_size_MHz": 22.2, "highest_NQR_line_MHz": 3.49}, "Bi": {"Vzz_1e21_V_per_m2": -9.35, "asymmetry": 0.92, "Vzz_axis": "towards a neighbouring Pd", "isotope": "209Bi", "quadrupole_coupling_size_MHz": 95.4, "highest_NQR_line_MHz": 14.7}}}, "ground_state": {"method": "r²SCAN", "program": "our DFT code", "energy_above_hull_meV_per_atom": 40, "magnetic_order": "none"}, "notes_on_the_results": {"notes": ["By Löwdin's projections, Bi's p orbital along the axis of Vzz holds 1.07 electrons, and the two across it 1.04 each on average. These counts move charge from anions to cations, so they compare only between sites with like neighbours, and to about 0.03 electron. In our tests an imbalance of under 0.2 electron followed the gradient poorly.", "The gradient at Pd1, Pd2, Pd3 and Pd4 is what is left of large parts that cancel. In our repeats of gradients over 0.3 × 10²¹ V/m² that passed our other checks, our DFT code's and VASP's sizes differed by over a quarter at 3 of 36 sites of Pd and 12 of 55 of Pt.", "At Pd1, Pd2, Pd3, Pd4 and Ge, a coarser mesh of k-points may change the gradient by up to a quarter, or by 0.04 × 10²¹ V/m² where it is small.", "Where the asymmetry is near 1, Vzz's sign and axis say little."]}, "run_times": {"this_property": ["Our DFT code, r²SCAN single point with electric field gradients, 2 runs (11 atoms, 800 eV cutoff): 36 s (540 k-points) and 86 s (1,125 k-points) on 16 vCPUs (AMD EPYC).", "Our DFT code, r²SCAN single point (11 atoms, 512 k-points): 21 s on 16 vCPUs (AMD EPYC).", "Together these used 38 vCPU-minutes."]}}